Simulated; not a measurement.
{"material": "amorphous SiO₂/largely crystalline HfO₂ with an oxide layer of 50% Be and 50% Ge", "family": "dipole layers between amorphous silica and largely crystalline hafnia", "design": {"dopant": "Be", "codopant": "Ge", "share": 50}, "added_cations_1e14_per_cm2": {"Be": 3.63, "Ge": 3.63}, "method": "Learned potentials made this structure. NEP89 quenched the two films, and PET-MAD relaxed them, and then, with every mass set to 25 u, melted the middle of the stack at 5000 K, held it at 3200 K for 4.5 ps, cooled it to 1400 K in 9 ps and then to 100 K, and relaxed it. r²SCAN at 500 eV (PAW, Γ point, dipole correction) then relaxed it for up to 12 steps, towards 0.12 eV/Å. Atoms tagged 0 stayed where the potentials put them, and those tagged 2 moved as one body. The undoped stacks' and crystalline oxides' values were calculated beforehand in the DFT code, with the same PAW files. A threshold shift is the vacuum step of a blank, which is the same stack with a layer of HfO₂, less this stack's.", "check_against_measurements": "This method missed its check: for six elements, differences between mean shifts were 0.32 V off, where 0.25 was allowed and predicting no change gives 0.44. That supports a large change's direction, and not its size. The other quantities are unchecked. No measured shift was compared for Be. No measured shift was compared for Ge.", "limits": "There is no silicon channel, gate metal or fixed charge, and the layer was put at the interface by hand. The potentials have no explicit long-range electrostatics. PET-MAD's energies favour large dipoles more than r²SCAN's do, so it probably exaggerates differences between layers. The slab's free faces can set its gap. The melt's height is fixed by an assumed volume for each oxide, which the added thickness mostly repeats.", "note": "This is one small glass. Its step scatters from glass to glass by 0.6 to 1.2 V, depending on the layer, so only the mean of many is a prediction. A state's shares are as the DFT code divides it among the atoms, and another division would give other shares.", "zero_of_the_shifts": "The blank only adds HfO₂ to HfO₂, which should shift nothing, yet its vacuum step lies 0.26 ± 0.05 V from that of the stack with no layer, for an unknown cause. So the zero of these shifts is unsure by about that much, and those from the blank were mostly more negative than the measured ones.", "threshold_shift_of_all_cells_V": {"mean": 0.158, "standard_error": 0.072, "cells": 126, "mean_from_the_stack_with_no_layer": 0.423}, "r2SCAN": {"vacuum_step_hafnia_less_silica_eV": -2.386, "slab_gap_eV": 3.838, "highest_filled_state_shares": {"Si": 0.03, "O": 0.95, "Hf": 0.0, "Ge": 0.0, "Be": 0.02}, "lowest_empty_state_shares": {"Si": 0.0, "O": 0.4, "Hf": 0.59, "Ge": 0.0, "Be": 0.0}, "threshold_shift_V": 1.765, "largest_force_left_eV_per_angstrom": 0.056, "dopants": {"Be": {"effective_coordination_number": 2.94, "oxygen_bond_angstrom": 1.542, "share_of_its_oxygens_on_Si": 0.27, "share_of_its_oxygens_on_Hf": 0.55}, "Ge": {"effective_coordination_number": 3.95, "oxygen_bond_angstrom": 1.755, "share_of_its_oxygens_on_Si": 0.47, "share_of_its_oxygens_on_Hf": 0.47}}, "Si_O_Si_bridges": 42, "oxygens_on_one_Si": 12, "O_O_bonds": 0}, "structure_from_the_learned_potentials": {"cell_angstrom": [10.5, 10.5, 29.0], "elements": "Si O O Si Si O O O O Si O O O Si O Si O Si O O O O Si O Si Si Si Si O O Si O O O Si Si Si Si O O O O Si O O O Si O O O O O O O O Si O O O O O O O O O Si O Si O Si O Si O O O Hf O O Hf O Hf Hf Hf O O Hf Hf O Hf O O O Hf O Hf O O O O O Hf Hf O O Hf O Hf O O O O O O Hf Hf O O Hf O O O O O Hf O Hf O O O Hf O Hf O O O Hf Hf O O Hf O O O O O Ge O O O O Be O Be Be Be Ge O Ge O O O O O Ge", "tags": "01111010111010101101110001110011001101001000010100111111110111100010000121221121212121122221121111212221221111211112212212112222221221121211212111111111111111111111", "positions_angstrom": [[6.169, 8.598, 8.699], [1.69, 9.995, 13.615], [9.957, 3.246, 9.771], [0.115, 10.219, 13.419], [8.082, 5.062, 12.954], [3.147, 6.063, 6.94], [2.217, 7.285, 11.657], [7.966, 6.501, 6.197], [5.292, 8.208, 9.976], [9.629, 7.448, 14.554], [10.117, 1.071, 14.33], [3.481, 0.656, 8.36], [5.623, 1.476, 13.518], [1.668, 5.991, 7.63], [8.608, 7.774, 15.773], [1.436, 3.488, 6.331], [4.842, 2.931, 15.952], [3.064, 0.326, 13.585], [7.749, 8.847, 8.891], [0.263, 6.012, 18.118], [5.079, 1.097, 10.385], [10.184, 7.734, 10.52], [9.06, 3.06, 6.677], [9.16, 4.525, 7.321], [2.323, 1.757, 8.548], [10.122, 4.082, 11.11], [5.079, 4.762, 12.03], [1.087, 6.796, 10.556], [2.502, 4.258, 5.318], [5.231, 5.897, 5.54], [8.68, 7.695, 9.743], [8.679, 4.734, 11.501], [0.892, 1.212, 9.069], [1.892, 6.64, 9.11], [5.845, 7.18, 11.06], [2.048, 7.44, 15.62], [6.396, 6.218, 6.684], [5.567, 9.37, 14.773], [6.425, 4.864, 7.621], [9.197, 1.808, 7.71], [8.051, 1.27, 12.443], [5.918, 7.503, 7.54], [6.14, 3.351, 7.044], [2.119, 2.193, 6.995], [5.834, 2.175, 8.114], [2.934, 2.593, 9.863], [3.899, 4.96, 5.967], [4.918, 7.572, 12.381], [10.445, 3.09, 5.736], [4.702, 3.563, 6.295], [2.942, 7.348, 14.251], [3.176, 1.084, 12.156], [0.683, 5.282, 11.0], [10.484, 3.045, 12.332], [5.395, 5.656, 10.705], [3.921, 2.018, 11.061], [4.716, 3.261, 11.695], [8.822, 0.804, 9.952], [7.493, 2.953, 6.162], [3.765, 5.35, 12.786], [7.52, 7.259, 10.907], [10.277, 0.054, 11.916], [2.92, 1.474, 14.717], [9.209, 6.753, 8.528], [0.376, 6.528, 6.71], [5.028, 0.92, 8.778], [9.855, 8.859, 13.833], [9.854, 1.72, 9.192], [5.696, 10.062, 8.278], [9.309, 6.097, 7.08], [1.32, 4.409, 7.691], [3.405, 6.944, 12.766], [7.319, 10.184, 21.864], [8.452, 3.716, 13.91], [2.066, 2.448, 23.63], [5.57, 3.82, 22.155], [0.235, 0.754, 17.923], [7.318, 8.775, 18.013], [3.821, 6.404, 23.257], [2.007, 8.813, 19.932], [2.069, 3.818, 22.157], [5.734, 10.065, 18.176], [9.069, 9.07, 22.157], [5.488, 0.044, 16.049], [5.572, 5.258, 23.681], [7.317, 2.225, 19.511], [0.332, 7.415, 19.572], [7.318, 7.658, 21.673], [0.321, 6.405, 23.257], [0.316, 7.657, 21.673], [9.069, 7.7, 23.63], [5.366, 6.288, 19.329], [1.902, 9.962, 18.031], [5.571, 0.008, 23.68], [2.08, 4.995, 18.078], [7.611, 6.255, 17.789], [9.002, 6.285, 19.911], [9.046, 3.544, 20.029], [2.066, 7.698, 23.632], [9.091, 1.034, 19.882], [2.068, 9.069, 22.159], [7.321, 6.405, 23.256], [3.814, 7.657, 21.674], [3.132, 1.4, 17.549], [0.319, 1.156, 23.255], [0.319, 10.183, 21.867], [0.415, 2.066, 19.597], [7.425, 1.967, 15.531], [5.394, 1.12, 19.411], [2.042, 8.927, 16.289], [0.315, 2.407, 21.671], [0.166, 8.774, 18.132], [0.366, 3.503, 18.141], [7.664, 3.858, 15.967], [7.287, 7.395, 19.545], [9.069, 0.008, 23.681], [3.813, 2.407, 21.671], [9.151, 4.85, 18.479], [0.321, 4.934, 21.868], [2.07, 0.007, 23.681], [2.027, 3.547, 20.018], [5.567, 2.45, 23.626], [2.311, 6.341, 19.568], [3.834, 7.684, 19.593], [2.072, 5.257, 23.682], [3.82, 1.156, 23.255], [9.066, 2.45, 23.626], [3.82, 4.933, 21.867], [5.567, 7.699, 23.629], [9.07, 3.821, 22.155], [9.536, 4.271, 16.296], [7.32, 1.156, 23.254], [3.819, 10.183, 21.867], [7.436, 0.784, 18.027], [3.916, 4.079, 18.334], [5.569, 9.071, 22.156], [3.682, 2.315, 19.509], [7.315, 2.409, 21.67], [5.64, 3.605, 20.038], [9.075, 10.107, 18.458], [9.07, 5.258, 23.681], [8.983, 8.796, 20.03], [7.32, 4.936, 21.865], [5.667, 8.812, 20.002], [6.807, 9.702, 13.826], [9.281, 2.214, 13.298], [2.124, 0.969, 19.733], [3.898, 9.156, 18.185], [5.743, 8.046, 15.731], [6.468, 4.987, 12.882], [8.98, 0.508, 11.367], [7.501, 3.563, 17.971], [6.81, 0.572, 13.128], [5.088, 4.754, 19.138], [0.355, 3.543, 16.583], [5.765, 1.635, 15.202], [6.734, 5.508, 15.447], [7.117, 7.02, 16.22], [2.61, 6.366, 16.73], [1.882, 3.642, 16.215], [0.546, 6.935, 15.138], [4.177, 9.71, 14.006], [8.856, 6.332, 13.612], [3.137, 2.425, 16.125]]}, "structure_after_r2SCAN": {"cell_angstrom": [10.5, 10.5, 29.0], "elements": "Si O O Si Si O O O O Si O O O Si O Si O Si O O O O Si O Si Si Si Si O O Si O O O Si Si Si Si O O O O Si O O O Si O O O O O O O O Si O O O O O O O O O Si O Si O Si O Si O O O Hf O O Hf O Hf Hf Hf O O Hf Hf O Hf O O O Hf O Hf O O O O O Hf Hf O O Hf O Hf O O O O O O Hf Hf O O Hf O O O O O Hf O Hf O O O Hf O Hf O O O Hf Hf O O Hf O O O O O Ge O O O O Be O Be Be Be Ge O Ge O O O O O Ge", "tags": "01111010111010101101110001110011001101001000010100111111110111100010000121221121212121122221121111212221221111211112212212112222221221121211212111111111111111111111", "positions_angstrom": [[6.169, 8.598, 8.699], [1.673, 10.065, 13.678], [9.948, 3.245, 9.786], [0.098, 10.277, 13.464], [8.093, 5.085, 12.984], [3.147, 6.063, 6.94], [2.211, 7.291, 11.673], [7.966, 6.501, 6.197], [5.29, 8.221, 9.978], [9.588, 7.515, 14.582], [10.096, 1.121, 14.381], [3.481, 0.656, 8.36], [5.651, 1.622, 13.603], [1.668, 5.991, 7.63], [8.545, 7.828, 15.787], [1.436, 3.488, 6.331], [4.8, 3.045, 16.026], [3.032, 0.426, 13.658], [7.749, 8.847, 8.891], [0.222, 6.263, 18.237], [5.062, 1.12, 10.39], [10.183, 7.748, 10.516], [9.06, 3.06, 6.677], [9.16, 4.525, 7.321], [2.323, 1.757, 8.548], [10.12, 4.097, 11.114], [5.078, 4.795, 12.084], [1.089, 6.812, 10.552], [2.502, 4.258, 5.318], [5.231, 5.897, 5.54], [8.68, 7.702, 9.739], [8.677, 4.74, 11.532], [0.892, 1.212, 9.069], [1.892, 6.64, 9.11], [5.842, 7.22, 11.085], [2.016, 7.592, 15.646], [6.396, 6.218, 6.684], [5.542, 9.5, 14.887], [6.425, 4.864, 7.621], [9.197, 1.808, 7.71], [8.05, 1.321, 12.481], [5.918, 7.503, 7.54], [6.14, 3.351, 7.044], [2.119, 2.193, 6.995], [5.834, 2.175, 8.114], [2.924, 2.598, 9.869], [3.899, 4.96, 5.967], [4.907, 7.638, 12.399], [10.445, 3.09, 5.736], [4.702, 3.563, 6.295], [2.912, 7.459, 14.271], [3.191, 1.147, 12.216], [0.669, 5.302, 10.997], [10.502, 3.078, 12.347], [5.397, 5.69, 10.763], [3.916, 2.05, 11.074], [4.687, 3.309, 11.71], [8.833, 0.804, 9.97], [7.493, 2.953, 6.162], [3.786, 5.413, 12.86], [7.52, 7.289, 10.922], [10.276, 0.127, 11.965], [2.85, 1.586, 14.787], [9.209, 6.753, 8.528], [0.376, 6.528, 6.71], [5.028, 0.92, 8.778], [9.812, 8.924, 13.857], [9.854, 1.72, 9.192], [5.696, 10.062, 8.278], [9.309, 6.097, 7.08], [1.32, 4.409, 7.691], [3.398, 7.002, 12.797], [7.267, 10.462, 21.982], [8.484, 3.757, 13.965], [2.013, 2.726, 23.748], [5.517, 4.097, 22.273], [0.204, 1.01, 18.041], [7.281, 9.07, 18.156], [3.769, 6.681, 23.375], [1.95, 9.08, 20.042], [2.017, 4.096, 22.275], [5.685, 10.338, 18.313], [9.016, 9.348, 22.275], [5.466, 0.177, 16.159], [5.52, 5.536, 23.799], [7.267, 2.52, 19.626], [0.278, 7.678, 19.674], [7.265, 7.936, 21.791], [0.269, 6.683, 23.375], [0.264, 7.935, 21.791], [9.017, 7.977, 23.748], [5.305, 6.562, 19.454], [1.856, 10.172, 18.085], [5.519, 0.286, 23.798], [2.038, 5.237, 18.149], [7.518, 6.512, 17.89], [8.938, 6.566, 19.991], [8.986, 3.845, 20.142], [2.014, 7.976, 23.75], [9.052, 1.323, 20.003], [2.016, 9.347, 22.277], [7.269, 6.682, 23.374], [3.762, 7.935, 21.792], [3.098, 1.587, 17.642], [0.267, 1.433, 23.373], [0.267, 10.46, 21.985], [0.379, 2.331, 19.712], [7.406, 2.064, 15.665], [5.334, 1.405, 19.549], [1.998, 9.066, 16.371], [0.263, 2.684, 21.789], [0.103, 9.026, 18.234], [0.325, 3.756, 18.25], [7.689, 3.959, 16.018], [7.23, 7.672, 19.642], [9.017, 0.286, 23.799], [3.76, 2.684, 21.789], [9.091, 5.118, 18.562], [0.269, 5.212, 21.986], [2.018, 0.285, 23.799], [1.972, 3.813, 20.142], [5.514, 2.727, 23.744], [2.28, 6.618, 19.617], [3.782, 7.956, 19.716], [2.02, 5.534, 23.8], [3.767, 1.433, 23.373], [9.014, 2.727, 23.744], [3.767, 5.211, 21.985], [5.515, 7.977, 23.747], [9.017, 4.098, 22.273], [9.522, 4.482, 16.376], [7.268, 1.434, 23.372], [3.766, 10.46, 21.985], [7.37, 1.061, 18.186], [3.87, 4.329, 18.455], [5.516, 9.348, 22.274], [3.623, 2.564, 19.621], [7.262, 2.687, 21.788], [5.618, 3.906, 20.154], [9.026, 10.393, 18.586], [9.018, 5.536, 23.799], [8.951, 9.078, 20.155], [7.268, 5.213, 21.983], [5.612, 9.095, 20.122], [6.785, 9.822, 13.943], [9.3, 2.264, 13.317], [2.08, 1.238, 19.845], [3.846, 9.406, 18.297], [5.697, 8.155, 15.814], [6.477, 4.997, 12.94], [8.975, 0.555, 11.395], [7.494, 3.789, 18.04], [6.811, 0.679, 13.213], [5.04, 5.027, 19.241], [0.326, 3.738, 16.695], [5.75, 1.758, 15.289], [6.674, 5.567, 15.543], [7.048, 7.101, 16.255], [2.578, 6.527, 16.761], [1.842, 3.782, 16.302], [0.516, 7.062, 15.189], [4.156, 9.838, 14.123], [8.846, 6.366, 13.649], [3.092, 2.565, 16.179]]}, "run_times": ["melt and quench of 2 cells with the learned potential PET-MAD, 64 runs (164 atoms): 3,076 to 6,267 s each on 4 vCPUs (AMD EPYC).", "r²SCAN relaxation, 128 runs (164 atoms): 103 to 547 s each on 16 vCPUs (AMD EPYC, Intel Xeon).", "HSE06 single point, 4 runs (164 atoms): 415 to 1,285 s each on 16 vCPUs (AMD EPYC, Intel Xeon)."]}